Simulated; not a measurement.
{"formula": "CeMgGa", "space_group": "P-62m", "property": "a calculation that gave no result", "of": {"calculation": "a slab", "settings": {"faces": 3, "most_electrons": 2100, "hybrid_electrons": 1200, "states": true, "thickness": 12, "hybrid": false}, "face": "(1 1 -2 1)", "cut": "2 of 2"}, "method": {"name": "a slab, for the crystal as relaxed in r²SCAN", "program": "dft"}, "notes": ["The remaining notes are on the crystal's structure and ground state.", "r²SCAN leaves the 4f electron of trivalent Ce at the Fermi level, which can make an insulator a metal. A partly filled 4f shell has several states in r²SCAN, and a calculation can end in one that is up to 0.1 eV per atom above the lowest.", "r²SCAN can give a metal moments that are too large, or that the real one lacks, and can choose the wrong order."], "caution": "The crystal's structure or ground state is in some doubt; see the notes after the results.", "structure": {"cell": {"a": 7.489, "c": 4.587}, "sites": [["Ce", "3f", 0.4235, 0, 0], ["Mg", "3g", 0.7583, 0, 0.5], ["Ga", "1a", 0, 0, 0], ["Ga", "2d", "1/3", "2/3", 0.5]], "relaxed_in": "r²SCAN", "starting_structure": "a measured one from the Crystallography Open Database"}, "ground_state": {"method": "r²SCAN", "program": "dft", "energy_above_hull_meV_per_atom": 0, "magnetic_order": "antiferromagnetic", "kind_of_order_is_decided_in_this_method": false}, "notes_on_the_results": {"notes": ["The slab of (1 1 -2 1) gave no values. A run needed more time or memory than it was given.", "The remaining notes are on the crystal's structure and ground state.", "The magnetic order is undecided, since the states that were compared may fill their orbitals differently."]}, "run_times": {"this_calculation": ["The learned potential PET-OMat, first guess at the structure, which DFT may not use (18 atoms): 9 s on 4 vCPUs (AMD EPYC).", "The learned potential PET-OMat, screening and relaxations of candidate slabs, 4 runs: from 29 s (at most 96 atoms, 1 face) to 3.4 min (at most 96 atoms, 9 faces) on 16 vCPUs (AMD EPYC), summing to 8.2 min.", "r²SCAN relaxation in a fixed cell, with its SCF unconverged, 4 runs (72 atoms, 12 k-points, spin-polarised, cell with vacuum): 70 min to 2.7 h each on 32 vCPUs, summing to 7.2 h.", "r²SCAN relaxation in a fixed cell, with its SCF unconverged, 2 runs (36 atoms, spin-polarised, cell with vacuum): 12 min (20 k-points) and 12 min (25 k-points) on 16 vCPUs (AMD EPYC).", "r²SCAN relaxation in a fixed cell, out of memory, 2 runs (72 atoms, 12 k-points, spin-polarised, cell with vacuum): 2 to 3 s each on 32 vCPUs.", "r²SCAN relaxation in a fixed cell, 2 runs (36 atoms, spin-polarised, cell with vacuum, 4 steps): 44 min (25 k-points) and 76 min (20 k-points) on 32 vCPUs (AMD EPYC).", "r²SCAN single point, with its SCF unconverged, 3 runs (spin-polarised): from 16 min (18 atoms, 480 k-points) to 93 min (36 atoms, 48 k-points, cell with vacuum) on 16 vCPUs (AMD EPYC), summing to 2.2 h.", "r²SCAN single point, 3 runs (spin-polarised): from 36 min (18 atoms, 480 k-points) to 2.0 h (36 atoms, 48 k-points, cell with vacuum) on 32 vCPUs, summing to 3.8 h.", "r²SCAN single point (18 atoms, 8×8×8 k-mesh, spin-polarised): 5.1 min on 16 vCPUs (AMD EPYC).", "Together these used 463 vCPU-hours."]}}